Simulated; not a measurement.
{"formula": "CrNiRuGa", "space_group": "F-43m", "property": "magnetic ground state among collinear orders", "method": {"name": "r²SCAN", "program": "dft", "known_error": "On metals of V to Ni other than oxides and halides in our tests, it told rightly whether a magnet has a net moment or is an antiferromagnet in 82 of 96, made strong magnets' net moments 14% too large on average, and gave moments to 13 of 22 that have no magnetic order. Its competing phases and elements may have used any of our builds. Put on one zero, their energies agreed within 0.13 meV per atom in nine of ten, but about one magnetic run in fifty ended in another state."}, "notes": ["The moments are spins alone, and a site's is that within a sphere whose radius is about 0.4 of its atom's shortest bond.", "The polarisation is averaged over about 0.1 eV.", "Moments that are too large can reverse the polarisation's sign, as they do in iron.", "r²SCAN puts the magnetic metals Cr, Fe and Co too low in energy beside many of their compounds, so one that has been made can seem unstable, most of all where that element is among its competing phases.", "In our tests r²SCAN made most magnetic metals' net moments too large, a few by over half. A weak moment can be several times too large, and even a large one may not be real."], "caution": "Some of these results are doubtful; see the notes after them.", "values": {"magnetic_order": "ferromagnetic", "kind_of_order_is_decided_in_this_method": true, "net_moment_μB_per_formula_unit": 3.03, "magnetisation_T": 0.69, "site_moments_μB": {"Cr": 2.45, "Ni": 0.65, "Ru": -0.09}, "spin_polarisation_at_fermi_level_percent": 91, "list_of_orders": [{"order": "parallel spins", "energy_meV_per_magnetic_atom": 0}, {"order": "spins opposed in 1/4 of the Cr–Cr pairs at 4.16 Å and half at 5.88 Å", "energy_meV_per_magnetic_atom": 30}, {"order": "spins opposed in half of the Cr–Cr pairs at 4.16 Å and all at 5.88 Å", "energy_meV_per_magnetic_atom": 48}, {"order": "spins opposed in 2/3 of the Cr–Cr pairs at 4.16 Å and 1/3 at 5.88 Å", "energy_meV_per_magnetic_atom": 68}]}, "structure": {"cell": {"a": 5.877}, "sites": [["Cr", "4a", 0, 0, 0], ["Ni", "4c", 0.25, 0.25, 0.25], ["Ru", "4d", 0.75, 0.75, 0.75], ["Ga", "4b", 0.5, 0.5, 0.5]], "relaxed_in": "r²SCAN", "starting_structure": "a calculated one from the Open Quantum Materials Database"}, "ground_state": {"method": "r²SCAN", "program": "dft", "energy_above_hull_meV_per_atom": 29}, "notes_on_the_results": {"notes": ["By their coarse meshes of k-points, the list's energies can be several meV off.", "This is the lowest state found from seven collinear starts. The list's distances and energies, per Cr or Ni atom, are from rougher runs with fewer k-points, on the structure relaxed from parallel spins. With the two compared states relaxed and with the full k-points, the best other state of short period (spins opposed in half of the pairs at 4.16 Å and all at 5.88 Å) lies 47 meV per Cr or Ni atom higher. An order that turns over less often, as with two layers up and two down, or unevenly, as with one spin in four, lies closer to parallel spins, at +28 meV per Cr or Ni atom with the full k-points, but isn't counted as the best other state. The list leaves out further states, from +69 up."]}}